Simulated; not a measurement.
{"property": "migration barrier of a dopant or an impurity", "host": "Cu2O", "host_structure": "cuprite", "guest": "H", "defect": "interstitial H", "charge": -1, "unpaired_electrons": 0, "choice_of_charge": "A rough first look in r²SCAN tried the charges +1 and −1. This one was taken as the lowest of those over part of the gap. It needn't be the stable one at a given Fermi level.", "definition": "The highest point of the lowest path that was found on which the guest can travel without end in at least one direction, counted from the defect's lowest form (a form is a relaxed local minimum), at a fixed charge and spin. As for diffusion in equilibrium, the path needn't pass through that form, though a guest that starts there has to get out of it first. The guest may take a host atom's site while that atom stays beside it (within 3.3 Å for the lowest form, unless the path has a lower one, and about 4.7 Å on the way, or 0.3 Å more in the larger cell). It leaves out the energy to form the defect, and any trapping at others.", "method": "Plane-wave PAW DFT in our DFT code, on the host's r²SCAN lattice, with the supercell fixed and all atoms free. Forms were relaxed from many starts and joined by climbing-image elastic bands, in r²SCAN at 420 eV, in 96 sites with one mean-value k-point. The search then went on from its low forms and hops in 192 sites with one mean-value k-point. In all it took 79 relaxations and 63 bands in r²SCAN. r²SCAN's barrier is from single points on the deciding structures, at 520 eV with 2×2×2 k-points. HSE06's adds to each of those the change from r²SCAN to HSE06 in the 96-site cell, where both relaxed the forms and the bands. HSE06 had no search of its own. The barrier has no spin polarisation. Single points at 420 eV, with the searches' k-points, then tested the lowest form and the highest saddle against r²SCAN's triplet and, if that lay under 2.5 eV above, against a start with opposite spins. Warnings about magnetism can come from those. A charged cell has a uniform background, and no correction, which would nearly cancel in a barrier. There is no zero-point, thermal, spin–orbit or added dispersion term.", "known_errors": "Against measured barriers of interstitials, r²SCAN missed 13 in covalent semiconductors, mostly silicon, by 0.11 eV on average (at worst 0.75 too low); 5 of H, Li and He in TiO₂, SnO₂ and In₂O₃ by 0.42 eV on average (at worst 1.15 too low); and 10 loosely measured ones, most in nitrides, by 0.43 eV on average (at worst 1.15 too low). HSE06 did about as well. None was of a halogen or in HfO₂, ZrO₂ or Al₂O₃, and a measured barrier can include trapping or be along a harder direction. The search can miss a lower form or path. A second one, with other random starts and twice the effort, moved 3 of 97 barriers by over 0.1 eV. VASP, on the same structures, came within 0.02 eV of 18 r²SCAN barriers of closed-shell defects in hosts with a gap, on average, and 0.11 at worst.", "doubts": ["Some of these results are doubtful; see the notes after them."], "migration_barrier_eV": {"r2SCAN": 0.22, "HSE06": 0.16}, "r2SCAN_barrier_is_for_travel": "in all three dimensions", "directions": {"about": "These are r²SCAN's as relaxed, and those by extent count from form A. Directions and planes are in the conventional cell, and stand for their equivalents, which together may span more dimensions than one path does. All but the lowest had a lighter search, and so are upper bounds.", "r2SCAN_barriers_by_extent_of_travel_eV": {"in all three dimensions": 0.23}}, "path": {"about": "Structures and energies here are r²SCAN's as relaxed, before the final single points, and energies count from form A. A letter stands for all of a form's copies by symmetry, and a hop may be taken either way. Up to five of the lowest forms are listed, with those on the path. Other atoms than those named may lie well off their sites.", "forms": {"A": {"r2SCAN_energy_eV": 0.0, "is": "H between the sites. Nearest to the guest are 1 Cu at 1.56 Å and 3 Cu at 1.83 to 1.93 Å."}, "B": {"r2SCAN_energy_eV": 0.03, "is": "H between the sites. Nearest to the guest are 4 Cu at 1.81 to 1.82 Å."}, "C": {"r2SCAN_energy_eV": 0.56, "is": "H on a site of O, with a displaced O atom 1.0 Å from it. Nearest to the guest are 1 O at 1.03 Å and 1 Cu at 1.92 Å."}, "D": {"r2SCAN_energy_eV": 1.02, "is": "H 0.7 Å from a site of O. Nearest to the guest are 1 O at 1.07 Å and 1 Cu at 1.75 Å."}}, "hops": [{"hop": 1, "between": ["B", "A"], "largest_moves": "Cu by 0.7 Å", "r2SCAN_energies_along_it_eV": [0.03, 0.04, 0.03, 0.01, 0.0]}, {"hop": 2, "between": ["A", "A"], "largest_moves": "H by 3.5 Å and Cu by 1.2 Å", "r2SCAN_energies_along_it_eV": [0.0, 0.03, 0.06, 0.15, 0.23, 0.18, 0.1, 0.07, 0.04, 0.03], "is_the_highest": true}], "a_sequence_of_hops_that_repeats": [1, 1, 2], "at_the_highest_saddle": "Nearest to the guest are 1 Cu at 1.53 Å.", "in_HSE06": "Its value is from another path than this one, which comes close in r²SCAN."}, "r2SCAN_as_relaxed_by_sites_in_the_supercell_eV": {"96": 0.14, "192": 0.23, "96, for the larger cell's form and saddle": 0.15}, "structures": {"about": "The cells are the host's r²SCAN ones. The atoms are those within 4.5 Å of the guest, in Å from it, as r²SCAN relaxed them. The saddle needn't lie beside the lowest form.", "space_group": "Pn-3m (224)", "conventional_cell_ang": [[4.246, 0.0, 0.0], [0.0, 4.246, 0.0], [0.0, 0.0, 4.246]], "supercell_ang": [[8.491, 8.491, 8.491], [-8.491, 8.491, -8.491], [-8.491, 8.491, 8.491]], "lowest_form": ["H 0.00 0.00 0.00", "Cu 1.02 -0.58 1.02", "Cu -0.79 -1.44 -0.80", "Cu -0.83 1.21 1.25", "Cu 1.25 1.21 -0.83", "O 0.19 2.43 0.19", "O 0.33 -2.47 0.33", "O -1.84 -0.27 -1.87", "O 2.26 0.01 -1.90", "O -1.89 0.01 2.28", "Cu -2.91 0.86 -0.88", "Cu -0.86 0.87 -2.93", "O 2.35 -0.29 2.36", "Cu -2.94 -1.13 1.28", "Cu 1.27 -1.13 -2.95", "Cu -0.90 3.35 -0.92", "Cu 3.32 -1.10 -0.88", "Cu -0.87 -1.10 3.33", "Cu 3.35 0.86 1.30", "Cu 1.31 0.86 3.36", "Cu -0.81 -3.45 1.32", "Cu 1.33 -3.45 -0.81", "Cu 1.30 3.34 1.30", "Cu -2.94 -1.25 -2.95", "Cu -2.92 3.08 1.23", "O -3.95 1.99 0.15", "Cu 1.24 3.09 -2.93", "O 0.17 2.00 -3.97", "Cu -2.91 -3.32 -0.83", "Cu -0.83 -3.32 -2.92"], "highest_saddle": ["H 0.00 0.00 0.00", "Cu 0.21 1.50 -0.23", "Cu 2.15 -0.18 -0.13", "Cu 0.10 -0.17 -2.18", "Cu -0.21 0.23 2.20", "Cu -2.21 0.23 0.19", "Cu 0.10 -2.27 -0.13", "O 1.26 -1.40 -1.29", "O -1.31 1.43 1.29", "O 0.94 -0.98 3.03", "O -3.05 -0.97 -0.96", "O 3.07 0.98 1.04", "O -1.08 -3.04 1.06", "O 0.89 3.15 -0.92", "O -1.07 0.99 -3.10", "Cu 2.04 -2.08 2.04", "Cu 2.00 2.14 -2.03", "Cu -2.06 -2.07 -2.06", "Cu 2.05 2.09 2.11", "Cu -2.15 -1.99 2.13", "Cu -2.14 2.10 -2.08", "Cu 2.30 -2.41 -2.33", "Cu -2.35 2.42 2.34"]}, "notes_on_the_results": {"doubts": ["The lowest form's or the saddle's largest moves, in the smaller cell and then in HSE06, add up to over 0.8 Å, so HSE06's value is less sure."]}, "warnings_in_any_run_including_those_set_aside": {"cutoff_below_recommended": "The cutoff of 420 eV is below the recommended 500 eV.", "neb_end_point": "The last end point is at least 0.004 eV higher than another geometry on the same side of the energy maximum, so the barrier from this end point is underestimated.", "lost_moment": "An atom or the cell lost its initial magnetic moment.", "barrier_in_doubt": "The path is highest at an end point, so it has no barrier, to the accuracy of force_tolerance."}, "run_times": ["a first look at one charge, with several r²SCAN relaxations side by side, in our DFT code (97 atoms): 359 s on 16 vCPUs (AMD EPYC).", "a stretch of the search, which is many r²SCAN relaxations and elastic bands, in our DFT code, 6 runs (97 to 193 atoms): 859 to 6,780 s each on 16 vCPUs (AMD EPYC).", "r²SCAN single point, in our DFT code, 2 runs (97 atoms): 34 s each on 16 vCPUs (AMD EPYC).", "r²SCAN single point, at the higher cutoff and on the finer mesh, in our DFT code, 6 runs (193 atoms): 261 to 399 s each on 16 vCPUs (AMD EPYC).", "relaxations in r²SCAN and then in HSE06, in our DFT code, 2 runs (97 atoms): 161 to 209 s each on 16 vCPUs (AMD EPYC).", "elastic bands in r²SCAN and then in HSE06, with their ends' relaxations, in our DFT code, 4 runs (97 atoms): 895 to 1,755 s each on 16 vCPUs (AMD EPYC).", "HSE06 single point, in our DFT code (97 atoms): 140 s on 16 vCPUs (AMD EPYC).", "r²SCAN single points that test a closed shell against spin-polarised states, in our DFT code (193 atoms): 764 s on 16 vCPUs (AMD EPYC).", "r²SCAN and HSE06 single points that test a closed shell against spin-polarised states, in our DFT code, 2 runs (97 atoms): 766 s each on 16 vCPUs (AMD EPYC)."]}